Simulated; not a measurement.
{"film": "amorphous WO₃", "guest": "Cr", "method": "Plane-wave PAW DFT in our DFT code, at Γ, in fixed periodic cells with one added atom of the guest. Many starts were proposed by a learned potential, and r²SCAN found every structure here, with a cutoff of 330 eV, coarse grids and a held total spin. Energies are single points at those structures, with a free spin and the program's search for lower electronic states, in r²SCAN, r²SCAN+rVV10 and PBEsol at 570 eV, and in HSE06 and DD-PBE0 at 510 eV. (The cutoffs are smooth, and the program's warnings quote their upper ends, 10% higher.) Another method may prefer another site, spin or path than r²SCAN's. DD-PBE0 is PBE0 with 1/ε∞ of exact exchange, here 0.29. A full shell with a wide gap was tested for a magnetic state only in r²SCAN. There is no spin–orbit coupling, and no thermal or zero-point term. A cell's highest filled and lowest empty Kohn–Sham levels are given where they lie at the guest, shifted for its images, which can put them outside the gap.", "cells": "The film is modelled by 6 periodic cells, with no surface, which were chosen from 7 for a low energy and a wide gap. First the learned potential PET-MAD-S 1.6 quenched them from the melt at a median rate of about 70 K/ps, with springs to keep hot anions from pairing. r²SCAN, in an earlier build of our DFT code, then aged each by keeping whichever of over 100 local disturbances lowered it, and r²SCAN+rVV10 relaxed it to zero stress. The cells that are wide enough to use are open ones, with large voids and many terminal O. This record uses 2 of them.", "check_against_measurements": "We found no measured energy of solution or charge level to check these against. Ten ions' bonds in silica, two silicate glasses and As₂Se₃ were a mean of 3.7% from those in X-ray absorption, and mostly too long, which missed our mark of 3%. The measured ions have compensating charges nearby, which these lack, and six are in a glass of another composition.", "known_errors": "Cells scatter by a median 0.14 eV, and in 10 trials another seed's first search moved the stablest energy by a mean of 0.15 eV (each about 6% of a typical one), and at worst by 0.65 eV. In cells four times as large, 9 energies at charge +1 moved by a mean of 0.02 eV (about 1%), 16 at +2 by 0.10 eV (2%), and 10 at higher charges by 0.25 eV (5%), and at worst by 0.53 eV. About a tenth of charged sites have a potential that is centred away from the guest, and can be further off. VASP's r²SCAN, at the same structures, differed from 21 energies of solution by a mean of 0.04 eV (1.5%). A search twice as hard found a site over 0.1 eV lower for 16 of 81 charges, and ended that much higher for 3. Real films have rarer and deeper sites, and other defects, than a few small cells do, and their density may differ.", "film_alone": {"atoms_in_a_cell": {"O": 81, "W": 27}, "density_g_per_cm3": 5.0, "gap_at_Γ_eV": {"r²SCAN": 2.71, "r²SCAN+rVV10": 2.71, "PBEsol": 2.35, "HSE06": 3.7, "DD-PBE0": 4.81}}, "definitions": "An energy of solution is that of moving one atom from its own crystal (antiferromagnetic bcc Cr, relaxed in each semilocal method on a dense mesh), or from the vacuum, to the lowest site found in a cell. Any electrons go to or from the middle of that method's gap. A real contact sets another Fermi level, and each eV higher adds the charge × 1 eV, so a negative energy needn't mean that the metal dissolves. A charge is the whole cell's, and needn't be the guest's oxidation state. Its images are corrected by Kumagai and Oba's scheme. Charges from 0 to +4 were tried. A learned potential relaxed over 100 starts in a cell, in its voids and its bonds, and at each charge r²SCAN relaxed the lowest few and some others. In cell 1 r²SCAN also started from low sites found there for Ga, Al and Au. In cell 2 r²SCAN also started from low sites found there for Mn. The guest replaces no atom, so a slow reaction with the film could end lower. A charge has values only if r²SCAN leaves no loose electron, hole or spin in the film in at least half of the cells, though the film's own bonds may take up or give a pair of electrons. A level under 0 or over the gap lies in a band. Two of the film's atoms count as bonded up to 0.33 Å over their covalent radii's sum, unless both are Si, Ge, B or P and they share two or more N, O or C neighbours. A bond is listed as broken or made only if their distance also changes by over 0.5 Å, and a metal's contacts with metals, Si or Ge aren't listed.", "stablest_charge_at_mid-gap": {"r²SCAN": "+3", "r²SCAN+rVV10": "+3", "PBEsol": "+3", "HSE06": "+3", "DD-PBE0": "+3"}, "its_mean_energy_of_solution_eV": {"from_its_crystal": {"r²SCAN": -6.01, "r²SCAN+rVV10": -5.84, "PBEsol": -4.5}, "from_the_free_atom": {"r²SCAN": -9.49, "r²SCAN+rVV10": -9.58, "PBEsol": -9.25, "HSE06": -9.83, "DD-PBE0": -10.04}}, "references'_moments_μB": {"the_free_atom": 6.0, "an_atom_of_its_crystal": {"r²SCAN": 2.4, "r²SCAN+rVV10": 2.4, "PBEsol": 0.0}}, "mean_charge_levels_over_the_valence_edge_eV": {"r²SCAN": {"+4/+3": 0.78}, "r²SCAN+rVV10": {"+4/+3": 0.8}, "PBEsol": {"+4/+3": 0.97}, "HSE06": {"+4/+3": 1.02}, "DD-PBE0": {"+4/+3": 1.49}}, "methods_agree_on": {"the_stablest_charge": true, "the_sign_from_its_crystal": true, "the_sign_from_the_free_atom": true}, "by_charge": {"+3": {"mean_from_its_crystal_eV": {"r²SCAN": -6.01, "r²SCAN+rVV10": -5.84, "PBEsol": -4.5}, "mean_from_the_free_atom_eV": {"r²SCAN": -9.49, "r²SCAN+rVV10": -9.58, "PBEsol": -9.25, "HSE06": -9.83, "DD-PBE0": -10.04}, "r²SCAN_lowest_sites": {"cell 1": {"from_its_crystal_eV": -6.13, "charge_correction_in_that_eV": 0.36, "film's_bonds_changed": {"broken": {"W–O": 20}, "made": {"W–O": 18}}, "neighbours_Å": "O 1.84, O 1.87, O 1.90, O 1.92, O 2.00", "guest's_Bader_charge_e": 2.0, "cell's_moment_μB": 3.0, "guest's_Hirshfeld_moment_μB": 2.58, "highest_filled_level": {"over_the_film's_valence_edge_eV": 0.81, "share_on_the_guest": 0.58}, "atoms_within_3.6_Å_of_the_guest_xyz": "O -1.23 -1.29 -0.47; O 1.66 -0.55 -0.67; O -1.16 1.28 0.79; O 0.35 -0.72 1.74; O -0.30 0.78 -1.81; W -0.66 0.17 -3.42; W -1.75 -2.66 -1.52; O 0.60 -3.34 -0.98; O -0.91 -1.56 -3.06"}, "cell 2": {"from_its_crystal_eV": -5.88, "charge_correction_in_that_eV": 0.37, "film's_bonds_changed": {"broken": {"W–O": 4}, "made": {"W–O": 4}}, "neighbours_Å": "O 1.97, O 1.97, O 1.99, O 2.00, O 2.00, O 2.01", "guest's_Bader_charge_e": 1.97, "cell's_moment_μB": 3.0, "guest's_Hirshfeld_moment_μB": 2.68, "highest_filled_level": {"over_the_film's_valence_edge_eV": 0.16, "share_on_the_guest": 0.61}, "atoms_within_3.6_Å_of_the_guest_xyz": "O -1.20 -0.36 -1.51; O 1.32 0.75 -1.26; O -0.69 -1.38 1.25; O 1.08 -1.57 -0.60; O 1.25 0.52 1.47; O -1.36 1.12 0.96; W 2.78 -0.29 -1.31; W 0.53 -3.26 -0.01; W 2.33 1.87 1.85; O 3.48 -0.78 0.23; W -2.72 -1.03 -2.11; W -1.56 -1.76 2.72"}}}, "+4": {"mean_from_its_crystal_eV": {"r²SCAN": -5.43, "r²SCAN+rVV10": -5.28, "PBEsol": -4.3}, "mean_from_the_free_atom_eV": {"r²SCAN": -8.92, "r²SCAN+rVV10": -9.03, "PBEsol": -9.04, "HSE06": -9.0, "DD-PBE0": -9.13}, "r²SCAN_lowest_sites": {"cell 1": {"from_its_crystal_eV": -5.3, "charge_correction_in_that_eV": 1.37, "film's_bonds_changed": {"broken": {"W–O": 27}, "made": {"W–O": 25}}, "neighbours_Å": "O 1.71, O 1.76, O 1.78, O 1.80", "guest's_Bader_charge_e": 2.12, "cell's_moment_μB": 2.0, "guest's_Hirshfeld_moment_μB": 1.71, "highest_filled_level": {"over_the_film's_valence_edge_eV": -0.34, "share_on_the_guest": 0.5}, "lowest_empty_level": {"over_the_film's_valence_edge_eV": 1.6, "share_on_the_guest": 0.56}, "atoms_within_3.6_Å_of_the_guest_xyz": "O 1.01 -1.26 0.54; O -1.35 0.11 1.13; O -0.53 -0.20 -1.69; O 0.65 1.67 0.24; W 0.33 3.15 1.28; O -3.17 1.07 -0.79; W -1.77 -0.66 -2.98; W -2.70 -0.48 2.23; W 2.59 -2.16 1.24"}, "cell 2": {"from_its_crystal_eV": -5.56, "charge_correction_in_that_eV": 0.49, "film's_bonds_changed": {"broken": {"W–O": 6}, "made": {"W–O": 7}}, "neighbours_Å": "O 1.75, O 1.77, O 1.81, O 1.83, O 2.01", "guest's_Bader_charge_e": 2.13, "cell's_moment_μB": 2.0, "guest's_Hirshfeld_moment_μB": 1.78, "highest_filled_level": {"over_the_film's_valence_edge_eV": -0.26, "share_on_the_guest": 0.48}, "lowest_empty_level": {"over_the_film's_valence_edge_eV": 1.23, "share_on_the_guest": 0.61}, "atoms_within_3.6_Å_of_the_guest_xyz": "O -1.46 0.25 -0.93; O 0.65 -1.61 -0.34; O 0.79 1.26 1.03; O -0.77 -0.54 1.57; O 0.98 0.79 -1.57; O 3.08 -0.08 -0.03; W 2.69 0.40 -1.66; W 0.09 -3.34 0.20; W -3.04 -0.49 -1.51; W 1.64 2.74 1.57"}}}}, "charges_with_no_value": {"0": "In r²SCAN an electron lies in the film, away from the guest, in most or all of the cells.", "+1": "In r²SCAN an electron lies in the film, away from the guest, in most or all of the cells.", "+2": "In r²SCAN an electron lies in the film, away from the guest, in most or all of the cells."}, "doubts": ["Some of these results are doubtful; see the notes after them."], "notes_on_the_results": {"doubts": ["At charge +3 in cell 1, the film ends 0.56 eV lower in r²SCAN once the guest is taken out again, and that gain isn't counted.", "At charge +3 in cell 2, a site that was lower only by the film's own settling was passed over.", "At charge +4 in cell 1, the film ends 0.59 eV lower in r²SCAN once the guest is taken out again, and that gain isn't counted.", "At charge +4 in cell 2, the film ends 1.11 eV lower in r²SCAN once the guest is taken out again, and that gain isn't counted."]}, "run_times": ["the guest's starting places, by geometry alone, 2 runs: 7 to 13 s each on 4 vCPUs (AMD EPYC 9755).", "relaxations with a learned potential, and not DFT, 20 runs (109 atoms): 4 to 20 s each on one shared H100.", "relaxations at each charge, in r²SCAN at the searches' cutoff, in our DFT code, 2 runs (109 atoms): 334 to 349 s each on one H100.", "relaxations at each charge, in r²SCAN at the searches' cutoff, in our DFT code, 8 runs (109 atoms): 449 to 2,849 s each on 4 vCPUs (AMD EPYC 9755).", "relaxations of the film with the guest taken out, in r²SCAN at the searches' cutoff, in our DFT code, 7 runs (108 atoms): 280 to 2,185 s each on 4 vCPUs (AMD EPYC 9755).", "single points in r²SCAN, with the search for lower states, in our DFT code, 7 runs (108 atoms): 113 to 379 s each on 8 vCPUs (AMD EPYC 9755).", "single points in r²SCAN, then r²SCAN+rVV10, then PBEsol, with the search for lower states, in our DFT code, 8 runs (108 to 109 atoms): 149 to 554 s each on 8 vCPUs (AMD EPYC, AMD EPYC 9755).", "single points in HSE06, then DD-PBE0, with the search for lower states, in our DFT code, 2 runs (108 atoms): 16 to 29 s each on one H200.", "single points in HSE06, then DD-PBE0, with the search for lower states, in our DFT code, 5 runs (109 atoms): 42 to 57 s each on one H100.", "single points in HSE06, then DD-PBE0, with the search for lower states, in our DFT code (109 atoms): 1,130 s on 16 vCPUs (AMD EPYC).", "the free atom in r²SCAN, in our DFT code (1 atoms): 26 s on 8 vCPUs (AMD EPYC).", "the free atom in r²SCAN+rVV10, in our DFT code (1 atoms): 35 s on 8 vCPUs (AMD EPYC).", "the free atom in PBEsol, in our DFT code (1 atoms): 19 s on 8 vCPUs (AMD EPYC).", "the free atom in HSE06, in our DFT code (1 atoms): 29 s on 8 vCPUs (AMD EPYC).", "the free atom in DD-PBE0, in our DFT code (1 atoms): 64 s on 8 vCPUs (AMD EPYC 9755).", "the guest's own crystal, relaxed in r²SCAN, in our DFT code (2 atoms): 11 s on 8 vCPUs (AMD EPYC).", "the guest's own crystal, relaxed in r²SCAN+rVV10, in our DFT code (2 atoms): 11 s on 8 vCPUs (AMD EPYC).", "the guest's own crystal, relaxed in PBEsol, in our DFT code (2 atoms): 16 s on 8 vCPUs (AMD EPYC)."]}